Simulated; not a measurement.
{"formula": "Na2BaCrO4", "space_group": "I-42m", "property": "electric field gradients and quadrupole couplings", "method": {"name": "r²SCAN+U (U = 1 eV on Cr)", "program": "dft", "known_error": "In our tests on 74 crystals, none a known magnet or with a U, 83 quadrupole couplings lay typically 10% from the measured ones, but small ones can be far off, and in four salts with nearly degenerate d orbitals Fe's Mössbauer splittings were mostly 1.6 to 3 times too large."}, "notes": ["The gradients are for atoms at rest. Vzz is the tensor's principal value of largest size. A coupling is the size of eQVzz/h, for the isotope's tabulated quadrupole moment Q (Stone, IAEA, INDC(NDS)-0833, 2021).", "The gradients are those of the magnetic state, whose order, uneven filling of the orbitals or slight distortion can give a site a gradient or an asymmetry that the structure's symmetry forbids. Where it makes a site's atoms differ, the largest is given. An NQR line leaves out the hyperfine field of that order, which would split it.", "The remaining notes are on the crystal's structure and ground state.", "In our tests on oxides, the gap in r²SCAN with a U missed measured ones by 0.5 eV on average, and was about as often too wide as too narrow.", "r²SCAN+U can choose the wrong magnetic order, or give one to a crystal that really has none."], "caution": "The crystal's structure or ground state is in some doubt; see the notes after the results.", "structure": {"cell": {"a": 5.805, "c": 7.026}, "sites": [["Na", "4d", 0, 0.5, 0.25], ["Ba", "2a", 0, 0, 0], ["Cr", "2b", 0, 0, 0.5], ["O", "8i", 0.1797, 0.1797, 0.3577]], "relaxed_in": "r²SCAN+U (U = 1 eV on Cr)", "starting_structure": "a calculated one from the Alexandria database"}, "values": {"sites": {"Na": {"Vzz_1e21_V_per_m2": 2.54, "asymmetry": 0.0, "Vzz_axis": "along c", "isotope": "23Na", "quadrupole_coupling_size_MHz": 6.4, "highest_NQR_line_MHz": 3.2}, "Ba": {"Vzz_1e21_V_per_m2": -6.48, "asymmetry": 0.0, "isotope": "137Ba", "quadrupole_coupling_size_MHz": 37.0, "highest_NQR_line_MHz": 18.5}, "Cr": {"Vzz_1e21_V_per_m2": 1.43, "asymmetry": 0.0, "isotope": "53Cr", "quadrupole_coupling_size_MHz": 5.19, "highest_NQR_line_MHz": 2.59}, "O": {"Vzz_1e21_V_per_m2": 4.0, "asymmetry": 0.37, "isotope": "17O", "quadrupole_coupling_size_MHz": 2.48, "highest_NQR_line_MHz": 0.724}}}, "ground_state": {"method": "r²SCAN+U", "program": "dft", "energy_above_hull_meV_per_atom": 19, "magnetic_order": "antiferromagnetic"}, "notes_on_the_results": {"notes": ["The remaining notes are on the crystal's structure and ground state.", "The electrons with a U may settle in several states, and this is the lowest that a search found in this cell."]}, "run_times": {"this_property": ["r²SCAN+U single point with electric field gradients (16 atoms, 192 k-points, spin-polarised): 1.7 min on 4 vCPUs (Intel Xeon)."]}}